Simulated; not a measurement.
{"formula": "Ba5Bi3O", "space_group": "I4/mcm", "property": "surface energy and band edges", "of": {"face": "(1 0 1)", "termination": "half a plane of Ba, with Bi at 1.09 Å beneath it as cut", "pattern": "1 of 2 that end so"}, "method": {"name": "r²SCAN+rVV10 on a slab, with HSE06 for the band edges that are marked so", "program": "dft", "known_error": "Magnets with a gap are untested, and on ten faces of other crystals ionisation energies were on average 0.8 eV too low in r²SCAN and 0.4 eV off in HSE06, and up to 1.7 and 1.1 too low."}, "notes": ["The slab was started in the crystal's magnetic order, and no other was tried at the face.", "The cut leaves half of one plane on each side, and a face that ends in a whole plane can have very different values.", "The cut breaks 15.1 Ba–Bi (3.61 to 3.99 Å) bonds per nm², besides 9.3 Ba–Ba (4.03 to 4.31 Å) contacts, for the two new faces together.", "The slab's atoms weren't shaken in DFT, so any distortion that orders the orbitals at the face may have been missed. In our tests with a U on six faces whose ions have a choice of orbitals, shaking lowered two surface energies, by 12 and 23%.", "The slab is bare and stoichiometric. A learned potential (PET-OMat) chose its cut and starting positions, from which r²SCAN+rVV10 relaxed it, with its middle held. A reconstruction may have been missed.", "The remaining notes are on the crystal's structure and ground state.", "The ground state's band edges weren't searched for again with spin–orbit coupling, so its gap with that may be too wide. The ground state's two gaps alone don't show whether spin–orbit coupling has inverted the bands.", "Without spin–orbit coupling, the gap in r²SCAN+rVV10 of a compound of Pb, Bi or Po can be far wider than the real one, as it is in PbTe and Bi₂Te₃.", "With spin–orbit coupling a gap in r²SCAN+rVV10 is usually too narrow, unless the bands are inverted, so it needn't be nearer the real one than the gap without.", "r²SCAN+rVV10 can choose the wrong magnetic order, or give one to a crystal that really has none."], "caution": "Some of these results are doubtful; see the notes after them.", "values": {"surface_energy_J_per_m2": 0.59, "ionisation_energy_eV": 2.43, "electron_affinity_eV": 2.07, "ionisation_energy_hse06_eV": 2.39, "electron_affinity_hse06_eV": 1.96, "gap_at_face_eV": 0.36, "tensile_surface_stress_averaged_over_directions_N_per_m": 0.4, "outer_atoms_move_out_from_slab_middle_A": {"Ba": -0.35}}, "structure": {"cell": {"a": 9.3, "c": 15.952}, "sites": [["Ba", "4c", 0, 0, 0], ["Ba", "16l", 0.1508, 0.6508, 0.1538], ["Bi", "4a", 0, 0, 0.25], ["Bi", "8h", 0.3625, 0.8625, 0], ["O", "4b", 0, 0.5, 0.25]], "relaxed_in": "r²SCAN+rVV10", "starting_structure": "a calculated one from the Alexandria database", "slab": {"atoms": 108, "thickness_A": 24.1, "surface_cell": {"a": 10.34, "b": 16.73, "gamma": 96.8}}}, "ground_state": {"method": "r²SCAN+rVV10", "program": "dft", "energy_above_hull_meV_per_atom": 4, "magnetic_order": "antiferromagnetic"}, "notes_on_the_results": {"notes": ["The values leave out spin–orbit coupling, which takes the crystal's gap from 0.36 to 0.14 eV, and can move both band edges. If it inverts the bands, the real face may have states that cross the gap.", "Another cut of this face, which the learned potential puts about as low or lower, wasn't calculated to the end or failed a check."]}, "run_times": {"this_property": ["The learned potential PET-OMat, first guess at the structure, which DFT may not use (36 atoms): 8 s on 4 vCPUs (Intel Xeon).", "The learned potential PET-OMat, screening and relaxations of candidate slabs, 4 runs: from 65 s (at most 96 atoms, 1 face) to 6.5 min (at most 178 atoms, 7 faces) on 16 vCPUs, summing to 13 min.", "r²SCAN+rVV10 relaxation in a fixed cell, 4 runs (spin-polarised, cell with vacuum): from 3.1 min (108 atoms, 4 k-points, 6 steps) to 15 min (108 atoms, 9 k-points, 6 steps) on 32 vCPUs, summing to 34 min.", "r²SCAN+rVV10 relaxation in a fixed cell, 7 runs (spin-polarised, cell with vacuum): from 6.4 min (72 atoms, 6 k-points, 8 steps) to 18 min (72 atoms, 9 k-points, 7 steps) on 16 vCPUs, summing to 82 min.", "r²SCAN+rVV10 single point, 3 runs (spin-polarised): from 4 s (36 atoms, 30 k-points) to 7 s (108 atoms, 4 k-points, cell with vacuum) on one H100 GPU, summing to 17 s.", "r²SCAN+rVV10 single point (36 atoms, 32 k-points, spin-polarised): 2.5 min on 4 vCPUs (Intel Xeon 6975P-C).", "r²SCAN+rVV10 single point, 5 runs (spin-polarised, cell with vacuum): from 5.9 min (180 atoms, 4 k-points) to 58 min (108 atoms, 25 k-points) on 32 vCPUs (Intel Xeon), summing to 1.8 h.", "r²SCAN+rVV10 single point, 10 runs (spin-polarised): from 47 s (36 atoms, 45 k-points) to 16 min (108 atoms, 9 k-points, cell with vacuum) on 16 vCPUs, summing to 60 min.", "r²SCAN+rVV10 single point with band energies, 2 runs (spin-polarised, cell with vacuum): 19 min (180 atoms, 4 k-points, bands at 9 k-points) and 41 min (108 atoms, 25 k-points, bands at 12 k-points) on 32 vCPUs (Intel Xeon).", "r²SCAN+rVV10 single point with band energies, 4 runs (spin-polarised): from 22 s (36 atoms, 8 k-points, bands at 1 k-point) to 21 min (108 atoms, 6 k-points, bands at 14 k-points, cell with vacuum) on 16 vCPUs (Intel Xeon), summing to 41 min.", "HSE06 single point with band energies (36 atoms, 4 k-points, bands at 5 k-points, spin-polarised): 86 s on 32 vCPUs (Intel Xeon).", "HSE06 single point (72 atoms, 2 k-points, spin-polarised, cell with vacuum): 18 min on 16 vCPUs (Intel Xeon).", "HSE06 single point (72 atoms, 4 k-points, spin-polarised, cell with vacuum): 14 min on 32 vCPUs (Intel Xeon).", "Together these used 171 vCPU-hours and 17 s of an H100.", "These runs were for 6 cuts of its faces together."]}}